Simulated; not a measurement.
{"property": "how strain changes a hop's barrier", "host": "4H-SiC", "formula": "SiC", "defect": "Ge on a site of Si paired with a vacancy of Si", "symbol": "Ge_Si–v_Si", "method": "Plane-wave PAW DFT, in a supercell of 160 sites with one k-point away from Γ, Gaussian smearing of 0.01 eV and no symmetry, at 0 K and without vibrations, dispersion or spin–orbit coupling. The starts are the lowest form and the highest saddle of the lowest path for long-range travel that a search with elastic bands had found in r²SCAN, without strain and with an older build. That path keeps the vacancy within 4.4 Å of the guest. r²SCAN relaxed the atoms to 0.005 eV/Å without strain, and to 0.01 at each strain of the series. The saddle, to twice those forces, came from a minimum-mode search that tested its curvature and order once but not its ends, and was mostly followed by relaxations across that mode and our own Newton steps along it. HSE06 and PBEsol each moved the atoms again, without strain. Each method has its own lattice and elastic constants, and its cutoff's middle is 450 eV in r²SCAN, 390 eV in HSE06 and 390 eV in PBEsol. Each relaxed cell was searched for lower electronic states, with an open shell's net spin held. A strained one starts from the unstrained structure and magnetic order, so another form may come lower under strain. Dipoles come from the stress less the perfect supercell's, averaged over the defect's own symmetry.", "known_error": "This kind missed its check against measurements. The main methods missed five measured migration volumes, all small, by 93% of their mean size on average. Only one was in a host with a gap, germanium, where r²SCAN has the right sign but over twice the size. No saddle's anisotropy was checked. A migration volume can depend on the supercell's size, mostly in oxides and Ge. In r²SCAN a larger supercell changed 13 of 77 migration volumes by over 10% and 0.5 Å³, with a median of 19% among those. Ten of them were among the 32 in oxides, and two among the five in Ge.", "definitions": "Strain and stress are positive in tension. The conventional cell's a lies along x and its b in the plane of x and y, and tensors are listed as xx, yy, zz, yz, xz and xy. The elastic dipole is minus the formation energy's slope in the strain, with the atoms' chemical potentials fixed. The relaxation volume is that energy's slope in the pressure, where 1 Å³ is 6.24 meV/GPa. It's the crystal's change of volume at a fixed number of sites. An atom's listed neighbours are only its nearest, and may leave out bonds that are over about a tenth longer. So these volumes and the series leave out the new site that a vacancy's atom may take elsewhere, which its formation volume and enthalpy would include. The barrier is the saddle's energy over the lowest form's, which needn't lie beside it, and leaves out the defect's formation. The migration dipole is the saddle's less the mean over the lowest form's orientations, and a positive migration volume means that pressure raises the barrier. Under biaxial strain the crystal is a film on the named plane with a free face, and under uniaxial stress a bar along the named direction with free sides, both by linear elasticity. Slopes are for the printed orientation under each equivalent plane or direction. The series takes at each sign the one that lowers the energy most, as if the defect could turn, and does so for the form and the saddle separately, so it gives the easiest copy of this hop, which needn't be enough for long-range travel. The barrier's slopes hold only while a strain splits the lowest form's orientations by less than kT.", "notes": ["Another saddle on the path lay within 0.15 eV of this one, and could become the highest under strain.", "Another path's top lay within 0.15 eV of this saddle, and could come lower under strain.", "This charge needn't be the stable one at a given Fermi level.", "The series changes the barrier by more than the margin at which the search met another form. No such rival was strained, so at the larger strains this needn't be the barrier to travel.", "All the methods share a supercell and k-point that needn't have the host's symmetry. Where an unpaired electron has nearly equal orbitals to choose from, that can pick one or turn the dipole."], "host_crystal": {"space_group": "P6_3mc", "a_b_c_Å": {"r²SCAN": [3.078, 3.078, 10.077], "HSE06": [3.073, 3.073, 10.056], "PBEsol": [3.078, 3.078, 10.075]}, "volume_per_atom_Å3": {"r²SCAN": 10.33, "HSE06": 10.28, "PBEsol": 10.33}, "bulk_modulus_GPa": {"r²SCAN": 227, "HSE06": 233, "PBEsol": 222}, "elastic_constants_in_r²SCAN_GPa": {"C11": 524, "C12": 108, "C13": 51, "C33": 573, "C44": 172, "C66": 208}, "band_gap_eV": {"r²SCAN": 2.61, "HSE06": 3.15, "PBEsol": 2.12}, "gap_under_pressure_meV_per_GPa": {"r²SCAN": 2.2, "HSE06": 2.4, "PBEsol": 1.1}}, "lowest_form": {"charge": 0, "net_spin_μB": 2, "structure_in_r²SCAN": {"point_group_within_0.04_Å": "1", "in_words": "One Ge has 3 C at 1.97 to 1.98 Å, and lies on a site of Si, which in the perfect crystal has 4 neighbours at a mean 1.89 Å. One C has 3 C at 1.58 Å, and lies 0.46 Å from a site of Si, which in the perfect crystal has 4 neighbours at a mean 1.89 Å. A site of C, which in the perfect crystal has 4 neighbours at a mean 1.89 Å, is empty, with 2 Si at 1.79 to 1.83 Å, 1 Ge at 1.82 Å and 1 C at 2.34 Å from its middle. The largest moments, in μB, are 0.50 on C, 0.28 on Ge, 0.15 on Si and 0.11 on Si.", "nearest_atoms_Å": ["C 1.78 -0.46 0.32", "Ge -1.64 -0.18 0.15", "C 1.47 -1.85 -0.36", "C 1.49 -0.30 1.86", "C 2.83 0.50 -0.37", "Si -0.16 2.37 0.02", "Si -0.15 0.78 -2.29", "C -3.30 0.68 -0.49", "C -1.67 -2.06 -0.47", "C -1.68 -0.26 2.12"]}, "Bader_charges_and_volumes_in_r²SCAN": "Ge +1.00 e and 13.8 Å³; C -0.09 e and 9.1 Å³; the perfect host's C -2.89 e and 16.4 Å³; the perfect host's Si +2.89 e and 4.2 Å³", "elastic_dipole_eV": {"r²SCAN": [0.2, -10.2, -14.8, -8.4, 4.5, -6.2], "HSE06": [-0.4, -10.9, -15.8, -8.7, 4.5, -6.2], "PBEsol": [-1.2, -11.1, -14.9, -7.6, 4.2, -5.9]}, "relaxation_volume_Å3": {"r²SCAN": -5.9, "HSE06": -6.2, "PBEsol": -6.6}}, "saddle": {"charge": 0, "net_spin_μB": 2, "structure_in_r²SCAN": {"point_group_within_0.04_Å": "1", "in_words": "One Ge has 4 C at 1.95 to 1.98 Å, and lies on a site of Si, which in the perfect crystal has 4 neighbours at a mean 1.89 Å. One Si lies between the sites, with 1 C at 1.80 Å and 1 C at 2.12 Å. A site of Si, which in the perfect crystal has 4 neighbours at a mean 1.89 Å, is empty, with 4 C at 1.92 to 2.08 Å from its middle. A site of Si, which in the perfect crystal has 4 neighbours at a mean 1.89 Å, is empty, with 4 C at 1.87 to 2.10 Å from its middle. The largest moments, in μB, are 0.55 on C, 0.55 on C, -0.50 on C and 0.16 on C.", "nearest_atoms_Å": ["Si 0.75 0.09 -0.51", "Ge -2.27 0.55 1.00", "C 0.76 -1.39 0.51", "C -0.70 1.45 0.22", "C 2.29 -0.20 -2.06", "C -0.78 -0.20 -2.06", "C 2.30 1.44 0.25", "C -2.32 -1.30 0.38", "C -3.90 1.48 0.35", "C -2.32 0.57 2.97", "C 0.75 -3.18 -2.17", "C 0.75 0.54 3.12"]}, "Bader_charges_and_volumes_in_r²SCAN": "Ge +1.53 e and 10.3 Å³; Si +2.52 e and 5.8 Å³", "elastic_dipole_eV": {"r²SCAN": [0.1, 15.4, 4.1, -11.3, 0.1, 0.9], "HSE06": [-0.4, 15.9, 4.2, -11.6, 0.1, 1.0], "PBEsol": [-0.9, 13.3, 1.8, -12.0, 0.1, 1.0]}, "relaxation_volume_Å3": {"r²SCAN": 4.6, "HSE06": 4.5, "PBEsol": 3.4}}, "hop": {"largest_moves_between_its_ends": "Si by (0.0, 1.8, 2.5) Å", "barrier_eV": {"r²SCAN": 4.68, "HSE06": 5.31, "PBEsol": 5.33}, "migration_dipole_eV": {"r²SCAN": [5.1, 20.5, 18.9, -11.3, 0.1, 0.9], "HSE06": [5.3, 21.6, 20.0, -11.6, 0.1, 1.0], "PBEsol": [5.3, 19.4, 16.7, -12.0, 0.1, 1.0]}, "migration_volume_Å3": {"r²SCAN": 10.5, "HSE06": 10.8, "PBEsol": 10.0}, "slopes_of_the_barrier": {"meV_per_%_of_biaxial_strain": {"(0 0 1)": {"r²SCAN": -222, "HSE06": -229, "PBEsol": -211}}, "meV_per_%_of_strain_under_uniaxial_stress": {"[1 0 0]": {"r²SCAN": 4, "HSE06": 8, "PBEsol": 4}, "[1 1 0]": {"r²SCAN": -145, "HSE06": -150, "PBEsol": -136}, "[0 1 0]": {"r²SCAN": -125, "HSE06": -130, "PBEsol": -115}}}, "classical_rates_with_an_assumed_prefactor_of_1e13_per_s": {"at_400_°C": {"log10_of_hops_per_s": {"r²SCAN": -22.0, "HSE06": -26.8, "PBEsol": -26.9}, "factor_at_1_GPa_of_pressure": {"r²SCAN": 0.32, "HSE06": 0.31, "PBEsol": 0.34}, "range_of_the_methods_in_decades": 4.8}, "at_1000_°C": {"log10_of_hops_per_s": {"r²SCAN": -5.5, "HSE06": -8.0, "PBEsol": -8.1}, "factor_at_1_GPa_of_pressure": {"r²SCAN": 0.55, "HSE06": 0.54, "PBEsol": 0.57}, "range_of_the_methods_in_decades": 2.6}}}, "agreement_of_the_methods": "Each of the defect's volumes and slopes has 3 methods. Of the 7 that aren't close to zero, they agree on every sign, and their range is a median 10% of the largest size.", "series_in_r²SCAN": {"hydrostatic_pressure": {"volume_change_%": [-1.5, 0.0, 1.5], "pressure_GPa": [3.51, 0.0, -3.3], "lowest_form": {"change_in_formation_energy_meV": [-133, 0, 117], "mean_distance_from_Ge_to_its_3_nearest_C_Å": [1.968, 1.977, 1.986]}, "saddle": {"change_in_formation_energy_meV": [91, 0, -104], "mean_distance_from_Ge_to_its_4_nearest_C_Å": [1.957, 1.967, 1.977], "mean_distance_from_an_empty_site_of_Si_to_its_neighbours_less_any_that_has_left_its_site_Å": [1.965, 1.984, 2.003]}, "barrier_eV": [4.905, 4.681, 4.459]}, "biaxial_strain_on_(0 0 1)": {"strain_%": [-2.0, -1.0, 0.0, 1.0, 2.0], "stress_GPa": [-13.58, -6.51, 0.0, 5.98, 11.45], "volume_change_per_unit_strain": 1.82, "lowest_form": {"change_in_formation_energy_meV": [-420, -163, 0, 29, -2], "mean_distance_from_Ge_to_its_3_nearest_C_Å": [1.983, 1.989, 1.977, 1.987, 1.999]}, "saddle": {"change_in_formation_energy_meV": [210, 127, 0, -168, -385], "mean_distance_from_Ge_to_its_4_nearest_C_Å": [1.944, 1.956, 1.967, 1.978, 1.988], "mean_distance_from_an_empty_site_of_Si_to_its_neighbours_less_any_that_has_left_its_site_Å": [1.941, 1.962, 1.984, 2.008, 2.037]}, "barrier_eV": [5.311, 4.972, 4.681, 4.485, 4.297]}, "uniaxial_stress_along_[1 0 0]_unless_another_is_named": {"strain_%": [-1.0, 0.0, 1.0], "stress_GPa": [-5.12, 0.0, 4.86], "volume_change_per_unit_strain": 0.73, "lowest_form": {"direction": ["[1 1 0]", null, "[1 0 0]"], "change_in_formation_energy_meV": [-192, 0, -41], "mean_distance_from_Ge_to_its_3_nearest_C_Å": [1.993, 1.977, 1.978]}, "saddle": {"direction": ["[1 0 0]", null, "[1 1 0]"], "change_in_formation_energy_meV": [-43, 0, -129], "mean_distance_from_Ge_to_its_4_nearest_C_Å": [1.962, 1.967, 1.972], "mean_distance_from_an_empty_site_of_Si_to_its_neighbours_less_any_that_has_left_its_site_Å": [1.975, 1.984, 1.993]}, "barrier_eV": [4.83, 4.681, 4.593]}}, "run_times": ["r²SCAN relaxation and search for lower states of the perfect supercell, in the DFT code (160 atoms): 68 s on 8 vCPUs (AMD EPYC).", "r²SCAN relaxation and search for lower states, in the DFT code (159 atoms): 193 s on 8 vCPUs (Intel Xeon).", "r²SCAN relaxations and searches for lower states under strain of the perfect supercell, in the DFT code, 4 runs (160 atoms): 89 to 167 s each on 8 vCPUs (AMD EPYC).", "r²SCAN relaxations and searches for lower states under strain, in the DFT code (159 atoms): 709 s on 8 vCPUs (AMD EPYC).", "r²SCAN saddle search and search for lower states, in the DFT code (159 atoms): 1,243 s on 8 vCPUs (Intel Xeon).", "r²SCAN saddle searches and searches for lower states under strain, in the DFT code (159 atoms): 3,473 s on 8 vCPUs (Intel Xeon).", "HSE06 relaxation and search for lower states of the perfect supercell, in the DFT code (160 atoms): 23 s on one H100.", "HSE06 relaxation and search for lower states, in the DFT code (159 atoms): 574 s on 8 vCPUs (AMD EPYC).", "HSE06 saddle search and search for lower states, in the DFT code (159 atoms): 3,963 s on 8 vCPUs (AMD EPYC).", "PBEsol relaxation and search for lower states of the perfect supercell, in the DFT code (160 atoms): 33 s on 8 vCPUs (AMD EPYC).", "PBEsol relaxation and search for lower states, in the DFT code (159 atoms): 124 s on 8 vCPUs (AMD EPYC).", "PBEsol saddle search and search for lower states, in the DFT code (159 atoms): 206 s on 8 vCPUs (AMD EPYC)."]}